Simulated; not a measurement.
{"formula": "Cs2Pd3Te4", "space_group": "Fmmm", "property": "electric field gradients and quadrupole couplings", "method": {"name": "r²SCAN+rVV10", "program": "dft", "known_error": "In our tests on 74 crystals, 83 quadrupole couplings of various elements lay typically 10% from the measured ones, and within 25% four times in five, though small ones can be far off."}, "notes": ["The gradients are for atoms at rest. Vzz is the tensor's principal value of largest size. A coupling is the size of eQVzz/h, for the isotope's tabulated quadrupole moment Q (Stone, IAEA, INDC(NDS)-0833, 2021). A site's number counts its element's sites in the structure's order.", "Spin–orbit coupling is left out, which can move the gradients at and beside Te. In our tests it moved some heavy elements' by next to nothing, and Bi's in Bi₂Se₃ by over half.", "The remaining notes are on the crystal's structure and ground state.", "Without spin–orbit coupling, a narrow gap in r²SCAN+rVV10 of a compound of Sb, Te, Hg or Tl can be too wide as well as too narrow."], "caution": "Some of these results are doubtful; see the notes after them.", "values": {"sites": {"Cs": {"Vzz_1e21_V_per_m2": 6.2, "asymmetry": 0.67, "Vzz_axis": "along c", "isotope": "133Cs", "quadrupole_coupling_size_MHz": 0.514, "highest_NQR_line_MHz": 0.105}, "Pd1": {"Vzz_1e21_V_per_m2": null}, "Pd2": {"Vzz_1e21_V_per_m2": null}, "Te": {"Vzz_1e21_V_per_m2": 1.22, "asymmetry": 0.8}}}, "structure": {"cell": {"a": 6.856, "b": 11.905, "c": 14.433}, "sites": [["Cs", "8i", 0, 0, 0.3569], ["Pd", "4a", 0, 0, 0], ["Pd", "8e", 0.25, 0.25, 0], ["Te", "16m", 0, 0.1667, 0.1201]], "relaxed_in": "r²SCAN+rVV10", "starting_structure": "a calculated one, made by putting other elements into a structure from the Materials Project or the Crystallography Open Database and relaxing it with the learned potential PET-OMat"}, "ground_state": {"method": "r²SCAN+rVV10", "program": "dft", "energy_above_hull_meV_per_atom": 0, "magnetic_order": "none"}, "notes_on_the_results": {"notes": ["In 10²¹ V/m², Vzz comes out as +2.94 (asymmetry 0.21) at Pd1 and −3.36 (asymmetry 0.99) at Pd2. That isn't given as a value, since it's what is left of large parts that cancel, on which our codes have disagreed.", "Where the asymmetry is near 1, Vzz's sign and axis say little."]}, "run_times": {"this_property": ["r²SCAN+rVV10 single point with electric field gradients (9 atoms, 160 k-points): 62 s on 4 vCPUs (Intel Xeon)."]}}